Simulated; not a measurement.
{"formula": "Al2VBr8", "space_group": "C2/m", "property": "magnetic ordering temperature, exchange couplings and magnons", "method": {"name": "r²SCAN+U+rVV10 (U = 1 eV on V) fit to collinear orders' energies, with a classical Monte Carlo", "program": "The DFT code and UppASD 6.0.2", "known_error": "On oxides and fluorides with a U it was mostly too low, and came within a quarter of the measured ordering temperature for 7 of 9 in our first test but only 1 of 11 in a second, where it gave 0.1 to 2 times the measured one, and it was far too high for a ferromagnetic iodide."}, "notes": ["The couplings are from the energies of collinear orders, with the relaxed crystal held. 10 runs were made, in cells of up to 22 atoms. The k-meshes have 18 points.", "The magnons are from linear spin-wave theory without anisotropy.", "The Curie–Weiss temperature is much rougher than an ordering temperature, and can have the wrong sign where couplings compete.", "A coupling's neighbours are the number of such pairs that an atom of its first site has, on average.", "With the same couplings, quantum spins S would have mean-field and Curie–Weiss temperatures (S + 1)/S times as large as these classical ones.", "With a U the couplings and magnons may still be too strong. Classical spins order too low, which can hide that in the temperature.", "The remaining notes are on the crystal's structure and ground state.", "In our tests on five chlorides and bromides, the gap in r²SCAN with a U was up to 1.5 eV too narrow.", "r²SCAN+U+rVV10 can choose the wrong magnetic order, or give one to a crystal that really has none."], "caution": "The crystal's structure or ground state is in some doubt; see the notes after the results.", "structure": {"cell": {"a": 13.254, "b": 8.034, "c": 6.258, "beta": 93.37}, "sites": [["Al", "4i", 0.1754, 0, 0.6249], ["V", "2a", 0, 0, 0], ["Br", "4i", 0.1708, 0, 0.252], ["Br", "4i", 0.3406, 0, 0.7366], ["Br", "8j", 0.0857, 0.2244, 0.7585]], "relaxed_in": "r²SCAN+U+rVV10 (U = 1 eV on V)", "starting_structure": "a calculated one from the Open Quantum Materials Database"}, "values": {"neel_temperature_K": 1.7, "mean_field_temperature_K": 3.6, "curie_weiss_temperature_K": -3.7, "model_keeps_the_order": true, "magnon_bandwidth_meV": 0.62, "fastest_magnon_speed_km_per_s": 0.54, "slowest_magnon_speed_km_per_s": 0.13, "mean_spins_with_what_they_induce_μB": {"V": 3.0}, "chief_couplings": [{"pair": "V–V", "distance_Å": 6.26, "neighbours": 2, "spins": "opposed", "J_meV": -0.38}, {"pair": "V–V", "distance_Å": 7.75, "neighbours": 4, "spins": "opposed", "J_meV": -0.04}, {"pair": "V–V", "distance_Å": 8.03, "neighbours": 2, "spins": "parallel", "J_meV": -0.01}]}, "ground_state": {"method": "r²SCAN+U+rVV10", "program": "dft", "energy_above_hull_meV_per_atom": 7, "magnetic_order": "antiferromagnetic"}, "notes_on_the_results": {"notes": ["They are fitted to E = −Σ J e·e over pairs of unit vectors, so a positive J favours parallel spins. There are 3 couplings, out to 8.0 Å, which take in those of longer bonds. The fit misses the energies by 0.00 meV per spin, where those energies span 0.93 meV per spin.", "All of one atom's couplings add up to: V +0.92 meV. In such a sum each counts as positive where it favours this order. In the model, parallel spins lie 0.93 meV per spin above this order, with the structure held.", "In the model this order is stable against every small turn, so no spiral, canting or other order lies lower.", "The remaining notes are on the crystal's structure and ground state.", "The crystal's relaxation moved far from the starting structure.", "The crystal lies 7 meV per atom above another structure of this formula, one built by analogy with a form of Al₂VCl₈, in space group C2/c."]}, "run_times": {"this_property": ["r²SCAN+U+rVV10 single point, 10 runs (22 atoms, 18 k-points, spin-polarised): 9 to 17 s each on 16 vCPUs (Intel Xeon), summing to 2.0 min.", "UppASD, classical Heisenberg Monte Carlo temperature scan with the model's ground state and spin waves (2 spins and 8 couplings per cell, supercells of some thousands of spins): 28 s on 16 vCPUs (AMD EPYC).", "Together these used 40 vCPU-minutes."]}}